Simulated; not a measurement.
{"formula": "Hf5In", "space_group": "Cmmm", "property": "relaxed structure and formation energy", "method": {"name": "r²SCAN", "program": "dft", "known_error": "On alloys and other crystals with few anions or none in our tests, it missed measured formation enthalpies by 0.05 eV per atom and volumes by 1.5% on average. Its competing phases and elements may have used any of our builds. Put on one zero, their energies agreed within 0.13 meV per atom in nine of ten, but about one magnetic run in fifty ended in another state."}, "notes": ["A learned potential took the relaxation's first steps, and DFT finished it. No distortion of lower symmetry was looked for, except any that an order of spins or orbitals brings, so the crystal may be unstable against one.", "The values with spin–orbit coupling rest on a further run, with no atom moved. All the others leave it out.", "The hull is built from a list of measured and predicted phases of these elements, in the same method. Most of those were relaxed by a learned potential and then loosely by DFT, which in a few left the potential's cell as it was.", "In our tests the cohesive energies of 22 transition metals missed by 0.4 eV per atom on average, and a compound carries its elements' errors in proportion.", "The states at the Fermi level are averaged over about 0.1 eV.", "A label such as Hf1 counts that element's sites, in the structure's order.", "The formation energy is relative to hcp Hf and tetragonal In.", "Our list of phases has no other structure of this formula, so none was compared."], "values": {"formation_energy_eV_per_atom": -0.105, "energy_above_hull_meV_per_atom": 18, "cohesive_energy_eV_per_atom": 5.81, "band_gap_eV": 0.0, "states_at_fermi_level_per_eV_per_atom": 1.1, "unenhanced_sommerfeld_coefficient_mJ_per_K2_per_mol_of_atoms": 2.6, "density_g_per_cm3": 12.69, "volume_Å3_per_atom": 21.96, "magnetic_order": "none", "formation_energy_with_spin_orbit_eV_per_atom": -0.105, "band_gap_with_spin_orbit_eV": 0.0, "states_at_fermi_level_with_spin_orbit_per_eV_per_atom": 1.12, "dimensions_of_bonding": 3, "is_polar": false, "nearest_neighbours_Å": {"Hf–Hf": 3.11, "Hf–In": 3.12}, "neighbours": {"Hf1": "4 In at 3.12 Å and 8 Hf at 3.17 Å [cuboctahedron]", "Hf2": "10 Hf at 3.11 to 3.17 Å and 2 In at 3.16 Å [cuboctahedron]", "Hf3": "10 Hf (4 at 3.11, 4 at 3.12 and 2 at 3.17 Å) and 2 In at 3.19 Å [cuboctahedron]", "In": "12 Hf (4 at 3.12, 4 at 3.16 and 4 at 3.19 Å) [cuboctahedron]"}, "lowest_mixture_of_other_formulas": [{"formula": "Hf3In", "space_group": "I4/mmm", "share_of_atoms": 0.667, "formation_energy_eV_per_atom": -0.185, "structure_is_by_analogy": true}, {"formula": "Hf", "share_of_atoms": 0.333}], "energy_above_that_mixture_meV_per_atom": 18}, "structure": {"cell": {"a": 4.432, "b": 13.557, "c": 4.386}, "sites": [["Hf", "2a", 0, 0, 0], ["Hf", "4i", 0, 0.3323, 0], ["Hf", "4j", 0, 0.1693, 0.5], ["In", "2c", 0.5, 0, 0.5]], "relaxed_in": "r²SCAN", "before_relaxation": {"source": "a calculated one from the Alexandria database", "space_group": "Cmmm", "cell": {"a": 4.433, "b": 13.588, "c": 4.402}, "sites": [["Hf", "2a", 0, 0, 0], ["Hf", "4i", 0, 0.3322, 0], ["Hf", "4j", 0, 0.1692, 0.5], ["In", "2c", 0.5, 0, 0.5]]}}, "notes_on_the_results": {"notes": ["The relaxed crystal is itself among the listed phases, one from Alexandria.", "No lower state came from starting with parallel or opposed spins."]}, "run_times": {"relaxation_and_ground_state": ["The learned potential PET-MAD, first guess at the structure, which DFT may not use (6 atoms): 11 s on 4 vCPUs (Intel Xeon).", "r²SCAN single point, 16 runs (6 atoms): from 8 s (240 k-points, light settings) to 77 s (240 k-points, spin-polarised, light settings) on 4 vCPUs, summing to 6.5 min.", "r²SCAN relaxation (6 atoms, 288 k-points, 6 steps): 25 s on 4 vCPUs (AMD EPYC).", "r²SCAN single point with band energies (6 atoms, 324 k-points, bands at 286 k-points): 18 s on 4 vCPUs (Intel Xeon 6975P-C).", "r²SCAN single point with density of states (6 atoms, 189 k-points, 1,512-point k-mesh for the density of states): 11 s on 4 vCPUs (AMD EPYC 9R45).", "r²SCAN+SOC single point with density of states (6 atoms, 189 k-points, 1,512-point k-mesh for the density of states): 96 s on 4 vCPUs (Intel Xeon Platinum 8259CL).", "Together these used 37 vCPU-minutes."]}}